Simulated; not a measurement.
{"property": "capture of carriers at a defect's level", "host": "monoclinic HfO₂", "formula": "HfO2", "space_group": "P2_1/c", "defect": "C on a site of O next to Nb on a site of Hf", "symbol": "C_O–Nb_Hf", "level": "(+3/+2)", "lies_on": "site 2 of O's 2 kinds (3 Hf at a mean 2.08 Å in the crystal)", "method": "Every value is calculated by DFT, and not measured, in our plane-wave PAW DFT code. Each is under its method's name: the screened hybrid HSE06; DD-r²SCAN, which is r²SCAN with a share of 1/ε∞ = 0.22 of unscreened exact exchange; the middle-range hybrid HISS; or plain r²SCAN, whose gap is too narrow. The cell has 144 sites, on r²SCAN's lattice, with one mean-value k-point and smooth cutoffs centred on 510 eV (HSE06 and HISS) and 540 eV (DD-r²SCAN and r²SCAN). Each charge's start came from a search of many sites, shapes and spins in r²SCAN and HSE06, on an earlier build. HSE06 relaxed those starts. To find two states that a downhill path joins, one charge's structure is then given the other charge and relaxed. Each method relaxed both states at those spins, and followed each along the line through the minima, with closed shells kept unpolarised. Lower electronic states were searched for at both minima's structures, and not at the other points. The points take a looser SCF tolerance than the default, which moved a test's energy by under 0.2 meV. Where the carrier leaves its orbital on the defect, the difference of the two curves is extended as a straight line. Levels have Kumagai and Oba's correction (Phys. Rev. B 89, 195205), and count from that method's own band edges. The ions beyond the cell are added, as a second vibration that a point charge displaces, to the relaxation energies, Huang–Rhys factors, light, barriers and cross-sections. Cross-sections follow Alkauskas, Yan and Van de Walle (Phys. Rev. B 90, 075202), on each method's anharmonic curves. All take HSE06's electron–phonon coupling with the bands within 26 meV of the edge, uncorrected for the cell's charge, and a point charge's Sommerfeld factor at HSE06's harmonic mean mass. That analysis is by our own code. There is no spin–orbit coupling, dispersion term, vibrational entropy or narrowing of the gap by vibrations.", "lab_check": {"result": "This kind missed most of the marks that were set before it was compared with measurements. Only its levels passed. The figures are HSE06's, mostly for Si, Ge and GaN, and no gate oxide or silicon nitride was checked.", "levels": "Passed in HSE06 and DD-r²SCAN, and missed in the other two. 55 of 57 were found, and missed by 0.13 eV on average (10% of the gap), and by up to 0.67. DD-r²SCAN's missed by 0.13, HISS's by 0.18 and r²SCAN's by 0.28. Differences within a host missed by 0.14 eV, which is 90% of their mean size, though those over 0.2 eV had the right sign in 93% of pairs. The only three in oxides (Ga₂O₃ and ZnO) were all about 0.4 eV too shallow (34 to 71% of their depth). HSE06's gaps of GaN and AlN are 8% too narrow, and the other hybrids' 5 to 16% too wide. Oxides' gaps may be further off.", "relaxation_energies": "Missed. 20 were too large by 0.17 eV on average (53% of the measured mean), as an offset and not a factor, and the other hybrids' were larger still. In GaN about 0.07 eV of that comes from how the measured ones are defined. Changes within a host were good to 28%, and those over 0.1 eV had the right sign in 96% of pairs. Ten phonon energies were 37% too low, largely as they leave out the ions beyond the cell.", "light": "Missed. All 16 energies were too low, by 0.45 eV on average (17%; DD-r²SCAN's missed by 12% and HISS's by 11%) and by up to 1.3 in ZnO, though changes over 0.2 eV within a host all had the right sign. Ten widths in GaN were within 11% on average, but their order was unreliable.", "cross_sections": "Missed badly. 30 of 44 got a value. The 16 that release under three times their relaxation energy were off by a median factor of 10, and by up to 10⁵. The other 14 were off by a median factor of about 6,000, and by up to 10¹⁰ or more, nearly all too low, as were all 7 at attractive centres.", "barriers": "Missed. The cross-sections' own had a value for only 11, which missed by 0.02 eV on average, or as much as their size. Of the 16 classical barriers on the curves, 8 were under 0.1 eV, and the rest were 0.12 to 2.3 eV. So a high barrier or a small cross-section here doesn't show that the real capture is slow."}, "known_error": "A random sample, of 69 levels of 25 defects, was repeated in HSE06 in a cell about twice as large, at one k-point. In gaps over 2 eV the levels moved by 0.3% of the gap on average, the relaxation energies by 1.5% of their mean and the barriers by 5% of theirs. In narrower gaps those were 1.3%, 7% and 27%, the last mostly in a few cases. Cross-sections typically moved under twofold, but at worst by over 10⁵ (in Ge). By the later, fuller set of those repeats, about one in nine distances between the minima, and one in seven Huang–Rhys factors, moved by 10% or more. Searching 26 crossings in all coordinates changed their barriers by about 20% of their mean, and lowered 5 by over 0.1 eV. In a small cell, VASP's HSE06 repeated 172 sums of the two relaxation energies to 0.3% of their mean in the wider gaps, and to 0.5% in the narrower. In one more it ended in another electronic state, and was 55% higher. A barrier that rests on an extended curve is rough. Searching 61 defects again, with three times the random moves, found a lower state at 7 of their 183 stable charges (4%).", "definitions": "Q is the mass-weighted distance along the straight line from the higher charge's minimum (x = 0) to the lower's (x = 1). A charge's relaxation energy is its energy at the other's structure above its own minimum. Its phonon energy is from the cell's curvature along Q about that minimum, and its Huang–Rhys factor counts the phonons in its relaxation. A barrier on the curves is the least classical energy at which the two states meet, with the carrier at its band's edge. Tunnelling or a crossing off the line can make a real activation energy far lower, and a repulsive centre's field adds to it. Marcus's is (released − λ)²/4λ, for the mean relaxation energy λ, where the two are within twofold. A capture is inverted if it releases more than the final charge's relaxation energy. Light's energies are vertical ones, between the level and that band's edge. They're given where they lie in the gap and both charges keep the carrier on the defect, and don't show that it glows. A width is at half height, for a Gaussian. It takes one vibration along the line for all those in the cell, and so is narrower than they would give wherever soft and stiff ones both take part. A cross-section is for direct capture by many phonons alone, into one final structure, and is the coefficient over √(3kT/m), with the density-of-states mass. It leaves out capture through excited or hydrogen-like states, other vibrations, Auger capture and light, so a real one can be far larger. The carrier is taken to be in its band, though many oxides trap holes by themselves. A host's atom between the sites, with an empty site beside it, has sometimes just swung aside by about 1 Å, with its bonds whole. A small v is a vacancy.", "notes_with_values_in_HSE06_unless_they_name_another_method": ["In this host HSE06 traps a hole with no defect, about 0.11 eV from its band's edge. So a defect binds one only by as much as its level is deeper than that.", "Some of these results are doubtful; see the notes after them."], "band_gap_eV": {"HSE06": 5.72, "DD-r²SCAN": 6.58, "HISS": 6.58, "r²SCAN": 4.59}, "level_above_valence_band_eV": {"HSE06": 2.29, "DD-r²SCAN": 2.62, "HISS": 2.78, "r²SCAN": 1.47}, "distance_between_the_minima_u½Å": {"HSE06": 2.38, "DD-r²SCAN": 2.38, "HISS": 2.37, "r²SCAN": 2.34}, "longest_move_of_an_atom_Å": {"HSE06": 0.18, "DD-r²SCAN": 0.17, "HISS": 0.17, "r²SCAN": 0.17}, "part_of_each_relaxation_energy_from_ions_beyond_the_cell_eV": 0.28, "states": [{"charge": 3, "net_spin_μB": 0, "structure_in_HSE06": "One C lies 0.96 Å from a 3-fold site of O, with 1 O at 1.30 Å, 1 Nb at 2.10 Å and 1 Hf at 2.35 Å. One Nb lies on a 7-fold site of Hf, with 6 O at 1.94 to 2.33 Å and 1 C at 2.10 Å. Those two atoms are 2.10 Å apart.", "relaxation_energy_eV": {"HSE06": 1.23, "DD-r²SCAN": 1.27, "HISS": 1.32, "r²SCAN": 1.13}, "phonon_energy_meV": {"HSE06": 38, "DD-r²SCAN": 39, "HISS": 40, "r²SCAN": 37}, "Huang_Rhys_factor": {"HSE06": 28.0, "DD-r²SCAN": 29.0, "HISS": 29.0, "r²SCAN": 26.0}}, {"charge": 2, "net_spin_μB": 1, "structure_in_HSE06": "One C lies 0.88 Å from a 3-fold site of O, with 1 O at 1.40 Å, 1 Nb at 2.02 Å and 1 Hf at 2.30 Å. One Nb lies on a 7-fold site of Hf, with 6 O at 1.99 to 2.19 Å and 1 C at 2.02 Å. Those two atoms are 2.02 Å apart.", "relaxation_energy_eV": {"HSE06": 1.31, "DD-r²SCAN": 1.34, "HISS": 1.36, "r²SCAN": 1.22}, "phonon_energy_meV": {"HSE06": 38, "DD-r²SCAN": 39, "HISS": 40, "r²SCAN": 37}, "Huang_Rhys_factor": {"HSE06": 30.0, "DD-r²SCAN": 30.0, "HISS": 31.0, "r²SCAN": 28.0}}], "electron_capture": {"reaction": "C_O–Nb_Hf(+3) + e⁻ → C_O–Nb_Hf(+2)", "centre": "attractive", "energy_released_eV": {"HSE06": 3.43, "DD-r²SCAN": 3.96, "HISS": 3.79, "r²SCAN": 3.11}, "barrier_rests_on_an_extended_curve_in": "HSE06, DD-r²SCAN and HISS", "Marcus's_barrier_eV": {"HSE06": 0.92, "DD-r²SCAN": 1.36, "HISS": 1.12, "r²SCAN": 0.8}, "emitted_light_eV": {"HSE06": 2.12, "DD-r²SCAN": 2.63, "HISS": 2.43, "r²SCAN": 1.89}, "its_width_at_0_K_eV": {"HSE06": 0.6, "DD-r²SCAN": 0.6, "HISS": 0.61, "r²SCAN": 0.58}, "absorbed_light_that_frees_the_carrier_eV": {"HSE06": 4.66, "DD-r²SCAN": 5.23, "HISS": 5.11, "r²SCAN": 4.24}, "doubts_on_the_cross_section": "With the coupling at C_O–Nb_Hf(+3) instead, HSE06 gives under 1e-24 cm². An attractive centre often captures much faster through its hydrogen-like states.", "direct_multiphonon_cross_section_at_300_K_cm²": {"HSE06": 4.1e-21, "DD-r²SCAN": "under 1e-24", "HISS": 3.9e-23, "r²SCAN": 5.8e-20}, "in_HSE06": {"coupling_eV_per_u½Å": 0.037, "coupling_taken_at": "C_O–Nb_Hf(+2)", "Sommerfeld_factor_at_300_K": 31.0, "coefficient_at_300_K_cm³_per_s": 3.8e-14, "cross_section_cm²": {"150 K": 3.1e-22, "450 K": 6.9e-20}, "its_activation_energy_near_300_K_eV": 0.16}}, "hole_capture": {"reaction": "C_O–Nb_Hf(+2) + h⁺ → C_O–Nb_Hf(+3)", "centre": "repulsive", "energy_released_eV": {"HSE06": 2.29, "DD-r²SCAN": 2.62, "HISS": 2.78, "r²SCAN": 1.47}, "barrier_on_the_curves_eV": {"r²SCAN": 0.03}, "Marcus's_barrier_eV": {"HSE06": 0.2, "DD-r²SCAN": 0.33, "HISS": 0.39, "r²SCAN": 0.02}, "emitted_light_eV": {"HSE06": 1.06, "DD-r²SCAN": 1.35, "HISS": 1.47, "r²SCAN": 0.34}, "its_width_at_0_K_eV": {"HSE06": 0.56, "DD-r²SCAN": 0.57, "HISS": 0.59}, "absorbed_light_that_frees_the_carrier_eV": {"HSE06": 3.6, "DD-r²SCAN": 3.95, "HISS": 4.15, "r²SCAN": 2.69}, "doubts_on_the_cross_section": "With the coupling at C_O–Nb_Hf(+2) instead, HSE06 gives 1.5e-23 cm². A point charge overstates the repulsion of so heavy or weakly screened a carrier.", "direct_multiphonon_cross_section_at_300_K_cm²": {"HSE06": 1.7e-22, "DD-r²SCAN": 8e-24, "HISS": 2.7e-24, "r²SCAN": 3.4e-20}, "its_range_among_the_hybrids_in_decades": 1.8, "in_HSE06": {"coupling_eV_per_u½Å": 0.022, "coupling_taken_at": "C_O–Nb_Hf(+3)", "Sommerfeld_factor_at_300_K": 6.9e-06, "coefficient_at_300_K_cm³_per_s": 1.1e-15, "cross_section_cm²": {"150 K": 1.5e-24, "450 K": 2.9e-21}, "its_activation_energy_near_300_K_eV": 0.18}}, "agreement_between_methods": {"the_level_lies": {"in the gap's lower half": "HSE06, DD-r²SCAN, HISS and r²SCAN"}, "the_lower_barrier_on_the_curves_is": {"the hole's": "HSE06, DD-r²SCAN, HISS and r²SCAN"}, "the_electron's_capture_is": {"inverted": "HSE06, DD-r²SCAN, HISS and r²SCAN"}, "the_hole's_capture_is": {"inverted": "HSE06, DD-r²SCAN, HISS and r²SCAN"}, "range_of_λ_among_the_hybrids_as_percent_of_its_mean": 6}, "atoms_in_HSE06": {"orbital_that_takes_the_carrier": "By Löwdin's projections at x = 0.5 and one k-point, which can make like atoms differ, it has 52% on C1 (mostly p), 12% on Nb1 (mostly d), 8% on O1 (mostly p) and 7% on O2 (mostly p), and 1% on the half of the atoms that is furthest from the defect.", "bonds_and_near_distances_that_change_most_Å_from_+3_to_+2": ["Hf4–C1 3.186 → 3.039", "O1–Nb1 2.325 → 2.193", "Hf5–O2 2.242 → 2.117", "Hf2–C1 2.981 → 3.102", "O1–C1 1.296 → 1.395", "Hf3–C1 3.145 → 3.049"], "columns": "atom | place at x = 0, in Å from the defect's middle | move to x = 1, in Å | moments at x = 0 and 1, in μB | Bader charges likewise", "nearest_atoms": ["C1 | 0.70 0.77 0.14 | -0.11 0.11 -0.07 | 0.00 0.51 | 0.22 -0.28", "Nb1 | -0.70 -0.77 -0.14 | 0.06 0.06 0.00 | 0.00 0.12 | 2.70 2.64", "O1 | 0.50 0.51 1.39 | -0.04 -0.08 -0.01 | 0.00 0.10 | -1.31 -1.27", "O2 | 1.08 -1.50 0.11 | 0.00 -0.17 0.08 | 0.00 0.06 | -1.25 -1.30", "O4 | -1.56 -2.08 1.14 | -0.01 0.00 0.01 | 0.00 0.00 | -1.36 -1.37", "O5 | -1.98 0.51 0.87 | -0.05 -0.01 0.01 | 0.00 0.02 | -1.37 -1.37", "O6 | -1.45 0.44 -1.68 | -0.04 0.00 -0.02 | 0.00 0.02 | -1.38 -1.38", "Hf1 | 2.54 2.10 -0.48 | -0.05 -0.01 0.01 | 0.00 0.03 | 2.71 2.71", "O7 | 3.11 0.56 0.89 | -0.01 -0.01 -0.01 | 0.00 0.01 | -1.38 -1.39", "Hf2 | 2.07 -1.01 2.10 | -0.04 -0.01 -0.04 | 0.00 0.02 | 2.76 2.77", "Hf3 | -1.02 1.72 2.59 | 0.03 -0.04 -0.05 | 0.00 0.02 | 2.78 2.78", "Hf4 | -0.11 1.68 -2.81 | 0.00 -0.01 0.02 | 0.00 0.01 | 2.76 2.76", "Hf5 | 2.39 -3.18 -0.58 | -0.02 0.01 0.02 | 0.00 0.01 | 2.79 2.78"]}, "curves_in_HSE06": {"columns": "x | Q in u½Å | the cell's energy in eV above its own minimum, of C_O–Nb_Hf(+3) | of C_O–Nb_Hf(+2). Brackets mark a point that the curve leaves out, as one charge's electrons are changing their state there or before it, and a dash one that wasn't obtained.", "points": ["-1.68 | -4.01 | 2.578 | –", "-1.22 | -2.90 | 1.388 | (4.250)", "-0.79 | -1.88 | 0.595 | 3.169", "-0.38 | -0.91 | 0.140 | 1.940", "0.00 | 0.00 | 0.000 | 1.025", "0.25 | 0.60 | 0.060 | 0.577", "0.50 | 1.19 | 0.240 | 0.255", "0.75 | 1.79 | 0.537 | 0.064", "1.00 | 2.38 | 0.945 | 0.000", "1.37 | 3.27 | 1.740 | 0.137", "1.78 | 4.24 | 2.845 | 0.593", "2.21 | 5.26 | 4.184 | 1.390", "2.67 | 6.36 | (5.690) | 2.586"]}, "host_crystal": {"primitive_cell_Å": ["5.1136 0.0000 -0.0068", "0.0000 5.1816 0.0000", "-0.8647 0.0000 5.2237"], "supercell_matrix": [[-1, 2, -1], [1, 2, 1], [2, -1, -1]], "nearest_image_Å": 12.4, "means_over_directions_in_r²SCAN": {"optical_permittivity": 4.55, "static_permittivity": 17.6, "mean_longitudinal_optical_phonon_meV": 83}, "masses_of_one_band_and_valley_in_HSE06": {"electron": {"density_of_states": 1.6, "harmonic_mean": 1.3}, "hole": {"density_of_states": 3.1, "harmonic_mean": 2.7}}}, "notes_on_the_results": {"notes_with_values_in_HSE06_unless_they_name_another_method": ["This C_O–Nb_Hf(+3) lies 0.27 eV above the lowest that was found at that charge, and so is metastable. The level between the two charges' lowest states is at 2.56 eV from the valence band's edge."]}, "run_times": ["HSE06 relaxation and search for lower electronic states in our DFT code, 4 runs (144 atoms): 32 to 41 s each on one H100.", "HSE06 in our DFT code: both charges' relaxations, the points of both curves, and the searches for lower electronic states (144 atoms): 250 s on one H100.", "HSE06 relaxation of the perfect supercell, and band edges in the primitive cell, in our DFT code (144 atoms): 19 s on one H200.", "HSE06 electron–phonon couplings with the band edges in our DFT code (144 atoms): 173 s on one H100.", "DD-r²SCAN in our DFT code: both charges' relaxations, the points of both curves, and the searches for lower electronic states (144 atoms): 515 s on one H100.", "DD-r²SCAN relaxation of the perfect supercell, and band edges in the primitive cell, in our DFT code (144 atoms): 17 s on one H200.", "HISS in our DFT code: both charges' relaxations, the points of both curves, and the searches for lower electronic states (144 atoms): 420 s on one H100.", "HISS relaxation of the perfect supercell, and band edges in the primitive cell, in our DFT code (144 atoms): 49 s on one H200.", "r²SCAN in our DFT code: both charges' relaxations, the points of both curves, and the searches for lower electronic states (144 atoms): 1,666 s on 32 vCPUs (AMD EPYC 9755).", "r²SCAN relaxation of the perfect supercell, and band edges in the primitive cell, in our DFT code (144 atoms): 20 s on 32 vCPUs (AMD EPYC)."]}